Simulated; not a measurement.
{"formula": "Zn4BeS5", "space_group": "I-4m2", "property": "band gap under pressure", "method": {"name": "r²SCAN, from cells of slightly less and more volume with the shape and atoms relaxed, at 0 K", "program": "dft", "known_error": "In our tests of r²SCAN on nine mostly stiff crystals without moments, the gap's dE/d ln V was on average 1.0 eV from the measured one and its dE/dP 7 meV per GPa, though a soft crystal's error per GPa can be many times that."}, "notes": ["The remaining notes are on the crystal's structure and ground state.", "The gap in r²SCAN is typically 20 to 30% too narrow, by our tests."], "structure": {"cell": {"a": 3.726, "c": 26.625}, "sites": [["Zn", "4e", 0, 0, 0.1981], ["Zn", "4e", 0, 0, 0.4057], ["Be", "2a", 0, 0, 0], ["S", "2c", 0, 0.5, 0.25], ["S", "4f", 0, 0.5, 0.042], ["S", "4f", 0, 0.5, 0.6462]], "relaxed_in": "r²SCAN", "starting_structure": "a calculated one, made by putting other elements into a structure from the Materials Project or the Crystallography Open Database and relaxing it with the learned potential PET-OMat"}, "values": {"gap_slope_with_pressure_meV_per_GPa": 57.8, "gap_slope_with_log_volume_eV": -4.74, "least_direct_gap_slope_with_log_volume_eV": -4.74, "hydrostatic_bulk_modulus_GPa": 82.0}, "ground_state": {"method": "r²SCAN", "program": "dft", "energy_above_hull_meV_per_atom": 22, "band_gap_eV": 3.1, "magnetic_order": "none"}, "notes_on_the_results": {"notes": ["With 2% less and more volume (steps of 0.02 in ln V), and the shape and atoms relaxed, the pressure changes by +1.71 and −1.57 GPa, which is a bulk modulus of 82.0 GPa. Each 1% of volume changes a by 0.35% and c by 0.30%.", "The r²SCAN gap changes by +95 meV when squeezed and by −94 meV when stretched, so dE/d ln V is −4.74 eV and dE/dP is 57.8 meV per GPa.", "The gap stays direct, so the least direct gap has nearly the same slope."]}, "run_times": {"this_property": ["r²SCAN relaxation in a fixed cell, 5 runs (10 atoms, 200 k-points): from 14 s (1 step) to 19 s (3 steps) on 4 vCPUs (AMD EPYC), summing to 80 s.", "r²SCAN single point with band energies, 3 runs (10 atoms, 49 k-points, bands at 29 k-points): 8 to 9 s each on 4 vCPUs (AMD EPYC), summing to 26 s.", "Together these used 7.1 vCPU-minutes."]}}